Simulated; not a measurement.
{"material": "Im-3m Cr(100) on R3m InSe(0001)", "family": "metals on semiconductors and insulators", "design": {"substrate": "InSe R3m", "film": "Cr", "fit": 1}, "method": "One abrupt interface between two stoichiometric slabs in vacuum, at 0 K, with the film strained to the substrate. Indices are on the axes of each space group's standard setting. Each crystal was relaxed beforehand in r²SCAN+rVV10 in VASP. The learned potential PET-MAD ranked its faces and endings, and with D3 chose the arrangement, and but for magnetic metals and some other magnets set the film's thinning and inner displacements and each slab's far face, which DFT holds as they are. r²SCAN+rVV10 in our DFT code (PAW, 480 eV, dipole correction) relaxed up to 6 Å on each side of the interface, and the same atoms of each slab alone, for up to three pairs of endings. The values are those of the pair with the highest work of separation less the cost of its two cuts, which is the potential's less what the bare slabs gain in DFT. Band edges are those of the unstrained bulk crystals in HSE06, plus any spin–orbit shift from r²SCAN in VASP, lined up by the atoms' potentials in each slab's middle, and followed to the interface along any field there.", "check_against_measurements": {"summary": "The barriers were compared with published measurements on 249 pairs, whatever face was measured and with a pair's two barriers related by its measured gap, and were 0.45 eV off for electrons and 0.53 for holes (root mean square), with the largest misses on wide gaps. Their differences between two substrates under one metal beat predicting none, though for electrons only narrowly without the gaps of over 5 eV, but those between two metals on one substrate didn't: they were 0.44 eV off against 0.38, though 70% of those measured at 0.2 eV or more had the right sign. The works were compared with those of 62 pairs, mostly from liquid drops on ceramics or glass and then raised by 28% (the median by which the solid metals' calculated surface energies exceed their liquids' measured surface tensions), and were 0.76 J/m² too high on average, most of all on nitrides, SiC and diamond, and their differences were worse than predicting none (1.04 against 0.54 J/m²). The dipole is unchecked. Where two metals' barriers were calculated to differ by 0.65 eV or more, the measured difference was typically a third of that, so a ranking of metals is the calculation's, and may not hold in real contacts. The 25 electron barriers that were calculated at 0.6 eV or less, with 1.5 eV or more for holes, were 0.5 eV too low on average. About a fifth of the library was added after this comparison: most of its magnets, ordered alloys and semimetals, every crystal of over 24 atoms, and those with Pr, Nd or a noble gas. Eleven electron barriers with those metals, seven of them Cr's, were then 0.77 eV off, or 0.43 without Cr on BN, which was 2.2 eV too low. Three more were stopped unfinished.", "properties": {"electron barrier": {"bar": "missed, with an error in a change of substrate of 0.63 eV, against a bar of 0.40 and 1.31 for predicting no change", "least_change_taken_as_resolved": "0.65 eV"}, "hole barrier": {"bar": "missed, with an error in a change of substrate of 0.80 eV, against a bar of 0.40 and 1.71 for predicting no change", "least_change_taken_as_resolved": "0.8 eV"}}, "failed": {"a barrier's change between two metals on one substrate": "an error of 0.44 eV, against a bar of 0.40 and 0.38 for predicting no change", "work of separation": "an error in a change of 1.04 J/m², against a bar of 0.45 and 0.54 for predicting no change"}}, "known_limit": "Against measurements of liquid metals on crystals with a gap, this method's works of separation did worse than predicting no change. They are those of ideal, clean faces, and can be many times the measured ones, above all on diamond, SiC and nitrides. Our DFT code often warns that a k-mesh, which is shifted off Γ, lacks the crystal's symmetry. For 107 bulk crystals with that warning, the HSE06 gaps were within 0.1 eV of VASP's. Its effect on the slabs is untested.", "warnings": ["r²SCAN makes chromium's moments several times too large, and its real order is a spin-density wave, so these values needn't be real chromium's.", "Chromium's calculated lattice constant is 2.3% over the measured one, so the strains aren't real chromium's.", "Nothing tests how far the two crystals would react in time, or whether this interface could be grown. Other faces, endings or oxygen contents can give very different values."], "caution": "Some of these results are doubtful; see the notes after them.", "substrate": {"formula": "InSe", "space_group": "R3m", "lattice_lengths_A": [4.022, 4.022, 25.297], "face": "(0001)", "cells_in_the_ending": 1, "outer_planes_before_relaxing": "Se, In at 1.3 Å", "on_the_relaxed_bare_face": "each element's outermost atom lies at a depth of 0.0 Å for Se and 1.3 Å for In", "hse06_gap_eV": 1.12, "r2scan_rvv10_gap_without_spin_orbit_coupling_eV": 0.8, "spin_orbit_coupling_included": true, "bare_ionisation_energy_eV": 5.67, "bare_electron_affinity_eV": 4.55}, "film": {"formula": "Cr", "space_group": "Im-3m", "lattice_lengths_A": [2.951, 2.951, 2.951], "face": "(100)", "cells_in_the_ending": 1, "outer_planes_before_relaxing": "Cr, Cr at 1.5 Å, Cr at 3.0 Å", "space_group_note": "The group is that without the spins. The cell was relaxed in a magnetic order of lower symmetry.", "note": "The lattice lengths are the unstrained crystal's, and the bare levels the strained film's.", "bare_work_function_eV": 3.83}, "fit": "5 cells of Cr(100) on 3 of InSe(0001), with [011] along [1-210], in 42.0 Å² and 76 atoms; the film is strained by +0.2% and −3.6% in the plane and +1.9% along its normal", "values": {"electron_barrier_eV": 0.77, "hole_barrier_eV": 0.35, "work_of_separation_J_per_m2": 1.36, "shortest_distance_across_A": 2.49, "interface_dipole_eV": -1.49}, "standard_errors": {}, "definitions": {"electron_barrier_eV": "The substrate's conduction edge less the Fermi level.", "hole_barrier_eV": "The Fermi level less the substrate's valence edge.", "work_of_separation_J_per_m2": "The energy to part the interface into two relaxed slabs, with the film still strained.", "shortest_distance_across_A": "The shortest distance between an atom of the substrate and one of the film.", "interface_dipole_eV": "How far joining raises the film's levels against the substrate's, from where a common vacuum level puts them."}, "search": ["the learned potential PET-MAD, with D3's dispersion, relaxed 32 placings, and has a work of separation of 2.28 J/m² for this one", "InSe ends, before relaxing and in one cell of its face, in Se, In at 1.3 Å", "Cr ends, before relaxing and in one cell of its face, in Cr, Cr at 1.5 Å, Cr at 3.0 Å", "the potential has no spin, and was given V in place of Cr", "in the search, magnetic Cr kept its bulk's structure throughout"], "other_endings": [], "bonding": "shortest distance across 2.49 Å (Cr–Se, the film's atom first); contacts within 1.17 times their covalent radii and 0.7 Å of both atoms' shortest: Cr–Se 26.2 per nm² at 2.49–2.93 Å", "magnetism": ["bulk Cr is antiferromagnetic, with 2.7 µB on Cr, which came lowest from 3 collinear starts in VASP's r²SCAN before it was relaxed, by 293 meV for each magnetic atom; longer and non-collinear orders weren't tried, and the real crystal's may differ", "in our DFT code's spheres, which differ from VASP's, its magnetic atoms nearest the interface have 2.8 to 3.2 µB on Cr, against 3.2 µB on Cr at the bare face; inside the slab they have 2.4 µB on Cr", "Cr's cells are counted as magnetic ones, and its slab's moments needn't cancel", "with spins started as in the bulk, the joined cell has −1.9 µB, and its parts 0.0"], "moments_of_the_structures_atoms_bohr_magnetons": [-0.0, -0.0, 0.0, 0.0, -0.0, 0.0, 0.0, 0.0, 0.0, 0.0, 0.01, -0.08, -0.0, 0.0, 0.0, -0.0, 0.0, 0.0, 0.0, 0.0, 0.02, 0.0, 0.0, -0.06, -0.0, 0.0, -0.0, 0.0, 0.0, 0.0, 0.0, -0.0, -0.01, -0.0, 0.01, -0.05, -3.23, 2.59, -2.41, 2.41, -2.39, 2.4, -2.53, 2.86, -3.24, 2.59, -2.43, 2.4, -2.41, 2.36, -2.62, 3.11, -3.24, 2.59, -2.43, 2.41, -2.41, 2.37, -2.67, 3.19, -3.23, 2.59, -2.39, 2.41, -2.33, 2.38, -2.26, 2.86, -3.23, 2.59, -2.41, 2.4, -2.36, 2.37, -2.47, 2.81], "structure": {"cell_A": [[4.022, 0.0, 0.0], [-2.011, 10.449, 0.0], [0.0, 0.0, 48.0]], "symbols": "Se In In Se Se In In Se Se In In Se Se In In Se Se In In Se Se In In Se Se In In Se Se In In Se Se In In Se Cr Cr Cr Cr Cr Cr Cr Cr Cr Cr Cr Cr Cr Cr Cr Cr Cr Cr Cr Cr Cr Cr Cr Cr Cr Cr Cr Cr Cr Cr Cr Cr Cr Cr Cr Cr Cr Cr Cr Cr", "substrate_atoms": 36, "positions_from_the_learned_potential_A": [[2.02, 3.49, 6.68], [0.0, 2.33, 7.96], [-0.0, 2.32, 10.75], [4.02, 0.0, 12.02], [-0.0, 2.32, 15.13], [2.01, 1.16, 16.4], [2.01, 1.16, 19.18], [0.0, 2.32, 20.45], [2.01, 1.16, 23.56], [0.0, 0.03, 24.87], [0.03, 2.39, 27.39], [1.98, 0.43, 29.35], [0.0, 6.97, 6.68], [2.02, 5.81, 7.96], [2.01, 5.81, 10.75], [2.01, 3.48, 12.02], [2.01, 5.81, 15.13], [0.0, 4.64, 16.4], [0.0, 4.64, 19.18], [2.01, 5.81, 20.45], [-0.0, 4.64, 23.56], [2.01, 3.49, 24.95], [2.02, 5.99, 26.99], [1.98, 4.42, 29.39], [0.0, 0.01, 6.68], [0.0, 9.29, 7.96], [0.0, 9.29, 10.75], [0.0, 6.97, 12.02], [-0.0, 9.29, 15.13], [2.01, 8.13, 16.4], [2.01, 8.13, 19.18], [0.0, 9.29, 20.45], [2.01, 8.13, 23.56], [-0.0, 6.94, 24.8], [0.03, 9.28, 26.92], [1.98, 8.33, 29.29], [-0.03, 6.5, 41.32], [1.98, 6.5, 39.81], [-0.03, 6.5, 38.31], [1.98, 6.5, 36.81], [-0.03, 6.5, 35.3], [1.98, 6.5, 33.8], [-0.03, 6.5, 32.3], [1.98, 6.5, 30.79], [1.98, 0.23, 41.32], [-0.03, 0.23, 39.81], [1.98, 0.23, 38.31], [-0.03, 0.23, 36.81], [1.98, 0.23, 35.3], [-0.03, 0.23, 33.8], [1.98, 0.23, 32.3], [-0.03, 0.23, 30.79], [1.98, 8.59, 41.32], [-0.03, 8.59, 39.81], [1.98, 8.59, 38.31], [-0.03, 8.59, 36.81], [1.98, 8.59, 35.3], [-0.03, 8.59, 33.8], [1.98, 8.59, 32.3], [-0.03, 8.59, 30.79], [1.98, 4.41, 41.32], [-0.03, 4.41, 39.81], [1.98, 4.41, 38.31], [-0.03, 4.41, 36.81], [1.98, 4.41, 35.3], [-0.03, 4.41, 33.8], [1.98, 4.41, 32.3], [-0.03, 4.41, 30.79], [-0.03, 2.32, 41.32], [1.98, 2.32, 39.81], [-0.03, 2.32, 38.31], [1.98, 2.32, 36.81], [-0.03, 2.32, 35.3], [1.98, 2.32, 33.8], [-0.03, 2.32, 32.3], [1.98, 2.32, 30.79]], "relaxed_positions_A": [[2.02, 3.49, 6.68], [0.0, 2.33, 7.96], [0.0, 2.32, 10.75], [4.02, 0.0, 12.02], [0.0, 2.32, 15.13], [2.01, 1.16, 16.4], [2.01, 1.16, 19.18], [0.0, 2.32, 20.45], [2.01, 1.16, 23.56], [0.0, 0.01, 24.86], [0.0, 2.24, 27.08], [1.98, 1.0, 29.03], [0.0, 6.97, 6.68], [2.02, 5.81, 7.96], [2.01, 5.81, 10.75], [2.01, 3.48, 12.02], [2.01, 5.81, 15.13], [0.0, 4.64, 16.4], [0.0, 4.64, 19.18], [2.01, 5.81, 20.45], [0.0, 4.64, 23.56], [2.01, 3.5, 24.91], [2.02, 6.05, 26.98], [1.98, 4.67, 29.49], [0.0, 0.01, 6.68], [0.0, 9.29, 7.96], [0.0, 9.29, 10.75], [0.0, 6.97, 12.02], [0.0, 9.29, 15.13], [2.01, 8.13, 16.4], [2.01, 8.13, 19.18], [0.0, 9.29, 20.45], [2.01, 8.13, 23.56], [0.0, 6.96, 24.84], [0.0, 9.33, 27.01], [2.01, 8.24, 28.84], [-0.03, 6.8, 41.37], [1.98, 6.8, 39.87], [-0.03, 6.8, 38.36], [1.98, 6.8, 36.86], [-0.03, 6.8, 35.38], [1.98, 6.81, 33.88], [-0.03, 6.82, 32.39], [1.98, 6.84, 30.9], [1.98, 0.53, 41.37], [-0.03, 0.53, 39.87], [1.98, 0.53, 38.36], [-0.03, 0.53, 36.86], [1.98, 0.53, 35.39], [-0.03, 0.53, 33.89], [1.98, 0.52, 32.42], [-0.02, 0.57, 30.8], [1.98, 8.89, 41.37], [-0.03, 8.89, 39.87], [1.98, 8.89, 38.36], [-0.03, 8.89, 36.86], [1.98, 8.89, 35.38], [-0.03, 8.89, 33.87], [1.98, 8.92, 32.39], [-0.03, 8.92, 30.74], [1.98, 4.71, 41.37], [-0.03, 4.71, 39.87], [1.98, 4.71, 38.36], [-0.03, 4.71, 36.86], [1.98, 4.71, 35.38], [-0.03, 4.72, 33.9], [1.98, 4.71, 32.42], [-0.03, 4.71, 30.97], [-0.03, 2.62, 41.37], [1.98, 2.62, 39.87], [-0.03, 2.62, 38.36], [1.98, 2.62, 36.86], [-0.03, 2.62, 35.39], [1.98, 2.62, 33.9], [-0.03, 2.62, 32.41], [1.98, 2.59, 30.95]], "largest_force_eV_per_A": 0.071}, "notes_on_the_results": {"warnings": ["The joined cell has rearranged, moving an atom of In in InSe by 2.4 Å, and another search could end elsewhere.", "The crystals have begun to react or mix, and the values include that. These atoms have lost at least half of their shortest bonds to their own crystal, and are bonded to the other: 1 Se of InSe (from In to Cr)."]}, "run_times": ["structure search with the learned potential PET-MAD and D3 (76 atoms): 118 s on 16 vCPUs (AMD EPYC).", "r²SCAN+rVV10 potentials and edges of a bulk crystal in our DFT code (4 atoms): 8 s on 16 vCPUs (Intel Xeon).", "HSE06 band edges of a bulk crystal in our DFT code (4 atoms): 13 s on 16 vCPUs (AMD EPYC).", "r²SCAN+rVV10 relaxation of a slab in our DFT code, 3 runs (36 to 76 atoms): 40 to 960 s each on 16 vCPUs (AMD EPYC).", "r²SCAN+rVV10 single point of a slab in our DFT code (76 atoms): 140 s on 60 vCPUs (AMD EPYC).", "r²SCAN+rVV10 single point of a slab in our DFT code, 2 runs (36 to 40 atoms): 20 to 92 s each on 16 vCPUs (AMD EPYC, Intel Xeon)."]}